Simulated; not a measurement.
{"formula": "Sr2Bi2O5", "space_group": "Pnma", "property": "relaxed structure and ground state", "method": {"name": "revPBE", "program": "dft", "in_general": "The crystal is relaxed with density functional theory in a plane-wave PAW code, using revPBE, a GGA functional, with spin. DFT starts from a learned potential's guess (PET-MAD or PET-OMat) where that lies near the starting structure, and from the starting structure too where the guess goes far. A few collinear magnetic orders are tried wherever a moment survives, and the relaxation keeps the starting symmetry unless such an order lowers it. All this is at 0 K, for perfectly ordered crystals, without zero-point energy, spin–orbit coupling, a Hubbard U or long-range dispersion forces.", "caveats": ["Spin–orbit coupling, which is left out, may narrow this gap. In our tests on 266 insulators with bismuth, pooled over methods from PBE and r²SCAN to hybrids and G₀W₀, it took 0.45 eV off the gap in the median, and up to 1.7.", "It has also been described in Cmcm. This is the ordered structure in its subgroup Pnma."]}, "structure": {"cell": {"a": 15.292, "b": 6.262, "c": 7.838}, "sites": [["Sr", "4c", 0.0512, 0.25, 0.124], ["Sr", "4c", 0.0633, 0.25, 0.6263], ["Bi", "4c", 0.3176, 0.25, 0.373], ["Bi", "4c", 0.3241, 0.25, 0.8804], ["O", "4c", 0.2672, 0.25, 0.6287], ["O", "8d", 0.0828, 0.5094, 0.3685], ["O", "8d", 0.0887, 0.5099, 0.8811]], "relaxed_in": "revPBE", "starting_structure": "a calculated one from the Materials Project", "before_relaxation": {"space_group": "Pnma", "cell": {"a": 14.326, "b": 6.208, "c": 7.675}, "sites": [["Sr", "4c", 0.0527, 0.25, 0.123], ["Sr", "4c", 0.0654, 0.25, 0.6266], ["Bi", "4c", 0.3068, 0.25, 0.3675], ["Bi", "4c", 0.314, 0.25, 0.884], ["O", "4c", 0.2551, 0.25, 0.6278], ["O", "8d", 0.0874, 0.5091, 0.3671], ["O", "8d", 0.0938, 0.5101, 0.882]]}}, "values": {"volume_Å3_per_atom": 20.85, "density_g_per_cm3": 5.96, "formation_energy_eV_per_atom": -1.846, "band_gap_eV": 2.39, "least_direct_gap_eV": 2.39, "magnetic_order": "none"}, "notes_on_the_results": {"notes": ["Relaxed Sr₂Bi₂O₅: space group Pnma, 36 atoms in the primitive cell, 20.85 Å³ per atom, 5.96 g/cm³", "Neighbours: Sr1 has 6 O (2 at 2.56, 2 at 2.57 and 2 at 2.61 Å) [distorted SrO₆ trigonal prism]. Sr2 has 7 O (6 at 2.60 to 2.69 and 1 at 3.12 Å). Bi1 and Bi2 have 3 O at 2.08 to 2.16 Å [BiO₃ trigonal pyramid]. O1 has 2 Bi at 2.15 and 2.16 Å (135° apart) and 1 Sr at 3.12 Å. O2 and O3 have 1 Bi at 2.08 Å and 3 Sr at 2.56 to 2.69 Å. The shortest Sr–Bi distance is 3.57 Å, Bi–Bi 3.81 Å and Sr–Sr 3.90 Å.", "Formation energy: −1.846 eV per atom, from fcc Sr (space group Fm-3m, ferromagnetic in revPBE, unlike the real metal), rhombohedral Bi (space group R-3m) and O₂ molecules.", "Magnetism: no moments survive from a start with parallel spins.", "Band gap (revPBE): 2.39 eV, direct, at Γ. Spin–orbit coupling, which is left out, may narrow this gap. In our tests on 266 insulators with bismuth, pooled over methods from PBE and r²SCAN to hybrids and G₀W₀, it took 0.45 eV off the gap in the median, and up to 1.7."]}, "run_times": {"this_calculation": ["The learned potential PET-MAD, first guess at the structure, which DFT may not use (36 atoms): 17 s on 4 vCPUs (Intel Xeon).", "revPBE single point (36 atoms, 18 k-points, spin-polarised): 55 s on 4 vCPUs (AMD EPYC).", "revPBE relaxation, 3 runs (36 atoms): from 13 s (18 k-points, 7 steps) to 30 s (60 k-points, 2 steps) on 16 vCPUs (AMD EPYC), summing to 61 s.", "revPBE single point with band energies (36 atoms, 18 k-points, bands at 36 k-points): 22 s on 16 vCPUs (AMD EPYC).", "revPBE single point with band energies (36 atoms, 18 k-points, bands at 4 k-points): 19 s on 4 vCPUs (AMD EPYC).", "Together these used 28 vCPU-minutes."]}}